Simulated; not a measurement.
{"formula": "MgSb2Se4", "space_group": "C2/m", "property": "electronic permittivity and Born charges", "method": {"name": "HSE06 perturbation theory, with the ions held, on the structure from r²SCAN+rVV10", "program": "dft", "known_error": "In our tests of HSE06 on 19 crystals without moments, the electronic permittivity was typically 2% from the measured one, and at worst 35% too low."}, "notes": ["The indices and the reflectance, at normal incidence, hold well below the gap and above the vibrations, and the polarisability is by Clausius and Mossotti's relation. A single permittivity is a mean over directions, and the single index and the reflectance follow from the mean electronic permittivity. The principal indices are listed lowest first, and the birefringence is their spread.", "Tensors have x along a and y in the plane of a and b, and a Born tensor is that of the atom at its site's listed position, with a row for each direction of the field. An element's sites are numbered in the structure's order.", "The structure's stability wasn't tested in HSE06.", "The values leave out spin–orbit coupling.", "The remaining notes are on the crystal's structure and ground state.", "Without spin–orbit coupling, a narrow gap in r²SCAN+rVV10 of a compound of Sb, Te, Hg or Tl can be too wide as well as too narrow."], "caution": "Some of these results are doubtful; see the notes after them.", "structure": {"cell": {"a": 13.222, "b": 3.961, "c": 7.781, "beta": 103.13}, "sites": [["Mg", "2a", 0, 0, 0], ["Sb", "4i", 0.2646, 0, 0.7604], ["Se", "4i", 0.1194, 0, 0.3365], ["Se", "4i", 0.3784, 0, 0.0831]], "relaxed_in": "r²SCAN+rVV10", "starting_structure": "a guess, made by putting other elements into another crystal's structure, and relaxing or resizing it with learned potentials"}, "values": {"electronic_permittivity": 8.29, "refractive_index": 2.88, "principal_refractive_indices": [2.562, 2.82, 3.217], "birefringence": 0.655, "reflectance_below_the_gap": 0.235, "electronic_polarisability_Å3_per_formula_unit": 33.6, "electronic_permittivity_tensor": [[7.03, 0, -0.66], [0, 10.3, 0], [-0.66, 0, 7.49]], "born_charges_e": [{"site": "Mg", "mean": 2.65, "tensor": [[3.66, 0, 0.76], [0, 2.83, 0], [0.62, 0, 1.45]]}, {"site": "Sb", "mean": 3.56, "tensor": [[1.89, 0, -0.83], [0, 5.26, 0], [-0.61, 0, 3.53]]}, {"site": "Se1", "mean": -2.41, "tensor": [[-1.37, 0, 0.03], [0, -3.89, 0], [0.14, 0, -1.97]]}, {"site": "Se2", "mean": -2.47, "tensor": [[-2.35, 0, 0.42], [0, -2.79, 0], [0.16, 0, -2.28]]}]}, "ground_state": {"method": "r²SCAN+rVV10", "program": "dft", "energy_above_hull_meV_per_atom": 9, "magnetic_order": "none"}, "notes_on_the_results": {"notes": ["Those differ slightly, which adds to the error of any difference between the runs, and can by itself fail a check.", "The field's first k-mesh was too coarse, so HSE06's response is from a finer one.", "Where the gap without exact exchange is narrow or closed, as it is here, HSE06's electronic permittivity can be far off."]}, "run_times": {"this_property": ["HSE06 single point (7 atoms, 48 k-points): 18 s on 16 vCPUs (AMD EPYC).", "HSE06 DFPT permittivity and Born charges with their ground state (7 atoms, 48 k-points): 12 min on 16 vCPUs (AMD EPYC).", "r²SCAN DFPT permittivity and Born charges with their ground state (7 atoms, 48 k-points): 57 s on 16 vCPUs (AMD EPYC).", "r²SCAN DFPT permittivity and Born charges with their ground state (7 atoms, 120 k-points, further k-points of its own for the field's response): 34 s on 16 vCPUs (AMD EPYC).", "HSE06 DFPT permittivity and Born charges with their ground state (7 atoms, 225 k-points, further k-points of its own for the field's response): 2.4 min on 32 vCPUs (AMD EPYC).", "Together these used 4.9 vCPU-hours."]}}